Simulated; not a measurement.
{"formula": "CuSi3P4", "space_group": "Fmm2", "property": "electric field gradients and quadrupole couplings", "method": {"name": "r²SCAN", "program": "dft", "known_error": "In our tests on 74 crystals, 83 quadrupole couplings of various elements lay typically 10% from the measured ones, and within 25% four times in five, though small ones can be far off."}, "notes": ["The gradients are for atoms at rest. Vzz is the tensor's principal value of largest size. A coupling is the size of eQVzz/h, for the isotope's tabulated quadrupole moment Q (Stone, IAEA, INDC(NDS)-0833, 2021). A site's number counts its element's sites in the structure's order."], "values": {"sites": {"Cu": {"Vzz_1e21_V_per_m2": -0.81, "asymmetry": 0.46, "Vzz_axis": "along a", "isotope": "63Cu", "quadrupole_coupling_size_MHz": 4.33, "highest_NQR_line_MHz": 2.24}, "Si1": {"Vzz_1e21_V_per_m2": -0.74, "asymmetry": 0.75}, "Si2": {"Vzz_1e21_V_per_m2": -1.06, "asymmetry": 0.43}, "P1": {"Vzz_1e21_V_per_m2": -5.61, "asymmetry": 0.12}, "P2": {"Vzz_1e21_V_per_m2": -6.99, "asymmetry": 0.45}}}, "structure": {"cell": {"a": 7.324, "b": 7.84, "c": 9.976}, "sites": [["Cu", "4a", 0, 0, 0], ["Si", "4a", 0, 0, 0.4952], ["Si", "8b", 0.25, 0.25, 0.2526], ["P", "8c", 0, 0.249, 0.6147], ["P", "8d", 0.2479, 0, 0.867]], "relaxed_in": "r²SCAN", "starting_structure": "a calculated one from the Alexandria database"}, "ground_state": {"method": "r²SCAN", "program": "dft", "energy_above_hull_meV_per_atom": 73, "magnetic_order": "none"}, "notes_on_the_results": {"notes": ["By Löwdin's projections, Cu's d orbitals hold 9.73 electrons, and dxy + dx²−y² − (dxz + dyz)/2 − dz² is 0.00, with z along the axis of Vzz. These counts move charge from anions to cations, so they compare only between sites with like neighbours, and to about 0.03 electron. A positive imbalance makes Vzz more positive, but uneven p orbitals, which aren't counted, often outweigh it.", "At Si1, Si2, P1 and P2, a coarser mesh of k-points may change the gradient by up to a quarter, or by 0.04 × 10²¹ V/m² where it is small."]}, "run_times": {"this_property": ["r²SCAN single point with electric field gradients, 2 runs (8 atoms): 14 s (12×12×12 k-mesh) and 20 s (15×15×15 k-mesh) on 16 vCPUs (AMD EPYC).", "r²SCAN single point (8 atoms, 588 k-points): 17 s on 4 vCPUs (AMD EPYC).", "Together these used 10 vCPU-minutes."]}}